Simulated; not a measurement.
{"formula": "Ni5ZnSb", "space_group": "P4/mmm", "property": "orbital make-up of the electronic states", "method": {"name": "r²SCAN, with Löwdin's projections of the states", "program": "our DFT code", "known_error": "In our tests on 61 crystals, our DFT code and VASP agreed within 0.05 eV on a centre and 1 point on a share nine times in ten, but another choice of orbitals often changes a share by 10 to 60% of itself, and typically moves a centre by 0.1 eV, or by 0.3 for an early metal's d and 0.7 for a metal's p."}, "notes": ["Our DFT code projects the states on free atoms' orbitals, made orthogonal by Löwdin's method, and our own script averages over energy, so counts and shares are approximate.", "A shell's centre is the mean energy of the middle 80% of its filled states, over all its element's atoms, and its marks are the means around their 10% and 90% points. Its count includes its share of the bonds, so a formally empty shell has one too.", "In our tests against measurement (in arXiv:1505.05245 and arXiv:2007.11150), r²SCAN put the d states of Zn and Cd 1.6 to 3.2 eV too high.", "Energies are from the Fermi level, and states are counted down to −12 eV, or −17 for Zn 3d, Sb 5s and Sb 5p. A shell may have gaps between its marks, so its centre is a mean and needn't be a level. Weight in a distant band can pull a mark far out, and the centre too.", "Densities of states are of both spins, and are converged to about 5%, except beside narrow peaks and in dips. Those at the Fermi level are averaged over about 0.1 eV, so beside a steep edge they take in its tail.", "The rest of the states lies in shells that aren't named, such as most elements' outer s, or in no orbital, as between the atoms. Most metals' empty p shells aren't projected on, so their neighbours' counts and shares take in part of that weight.", "These states are calculated without spin–orbit coupling, which would split Sb 5p."], "caution": "The crystal's structure or ground state is in some doubt; see the notes after the results.", "values": {"filled_shells": {"Ni 3d": {"electrons_per_atom": 8.9, "centre_eV": -1.81, "lower_mark_eV": -3.5, "upper_mark_eV": -0.7}, "Zn 3d": {"electrons_per_atom": 10.0, "centre_eV": -7.19, "lower_mark_eV": -7.4, "upper_mark_eV": -6.5}, "Sb 5s": {"electrons_per_atom": 1.6, "centre_eV": -10.29, "lower_mark_eV": -11.8, "upper_mark_eV": -4.9}, "Sb 5p": {"electrons_per_atom": 3.6, "centre_eV": -4.2, "lower_mark_eV": -6.4, "upper_mark_eV": -1.3}}, "states_at_the_fermi_level_per_eV_per_atom": 0.62, "mean_states_per_eV_per_atom_in_ranges_from_the_fermi_level": {"−1.5 to 0 eV": 2.04, "−0.3 to 0 eV": 0.57, "0 to 0.3 eV": 0.5, "0 to 1.5 eV": 0.45}, "shares_at_the_fermi_level_percent": {"Ni 3d": 84, "Sb 5p": 6, "Sb 5s": 1, "the rest": 9}, "states_at_the_fermi_level_per_eV_per_atom_of_its_element": {"Ni 3d": 0.73, "Zn 3d": 0.013, "Sb 5s": 0.029, "Sb 5p": 0.27}}, "structure": {"cell": {"a": 3.578, "c": 7.049}, "sites": [["Ni", "1a", 0, 0, 0], ["Ni", "4i", 0, 0.5, 0.2429], ["Zn", "1c", 0.5, 0.5, 0], ["Sb", "1b", 0, 0, 0.5]], "relaxed_in": "r²SCAN", "starting_structure": "a calculated one from the Alexandria database"}, "ground_state": {"method": "r²SCAN", "program": "our DFT code", "energy_above_hull_meV_per_atom": 69, "magnetic_order": "antiferromagnetic", "kind_of_order_is_decided_in_this_method": false}, "notes_on_the_results": {"notes": ["Within 1.5 eV of the Fermi level the density of states, per eV and atom and averaged over about 0.1 eV, is highest (3.34) at −1.10 eV. It stays above half of that from −1.58 to −0.53 eV, which reaches beyond those 1.5 eV. Within 1.5 eV of the Fermi level it is lowest (0.38) at the upper end of that range.", "The remaining notes are on the crystal's structure and ground state.", "The magnetic order is undecided, since the lowest states are too close to rank with confidence. DFT often gives a metal weak moments that the real one lacks, so this one's may not be real."]}, "run_times": {"this_property": ["Our DFT code, r²SCAN single point with density of states (14 atoms, 300 k-points, 1,620-point k-mesh for the density of states, spin-polarised): 28 s on 16 vCPUs (AMD EPYC)."]}}